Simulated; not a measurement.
{"series": "Guests put into the same voids of amorphous Ta₂N, in which only the guest changes", "guest": "Pd", "host": "amorphous Ta₂N", "what": "One extra Pd atom, put in turn into each cell's roomiest void and the roomiest that lies 4.5 Å or more from that, and the lowest way that was found out of the place in which it comes to rest. That can be the site of a host atom, which it has pushed away. These are single hops, often uphill or with neighbours moving too, and not a path across the film.", "method": "Plane-wave PAW DFT in our DFT code, in neutral cells at the host's own lattice, with a Gaussian smearing of 0.1 eV and no vibrational terms. r²SCAN relaxed the atoms to about 0.025 eV/Å, and ran climbing-image elastic bands to 0.06, at the one k-point (¼, ¼, ¼) and without the program's default test that a top has only one unstable direction. Its energies are single points with a search for lower electronic states, on a shifted 2×2×2 mesh, with a smooth cutoff centred on 510 eV, and are extrapolated to no smearing. PBEsol and RPBE have the same structures, scaled to the host's volume in that functional, with no relaxation or search of their own, so a very low barrier can come out negative. They start from r²SCAN's state, or for a foreign guest from V to Ni afresh, with a moment on it.", "search": "The learned potential PET-MAD-S 1.6 let the guest fall, up to six times, to any lower state that it found within 2 Å or behind a barrier under 0.3 eV. It then pulled it in up to 16 directions until it rested in a well 2 Å or more away, and relaxed up to six of those paths. r²SCAN ran up to four of the lowest. From r²SCAN's start, another learned potential then made bands to up to 32 points around the guest, and r²SCAN ran up to three of the lowest. Where r²SCAN met a lower start, both searches proposed again from there, for up to six rounds in all. r²SCAN's lowest band from the last start that moves the guest 1.8 Å or more is given, with any that ends in a well preferred.", "definitions": "The solution energy is the cell's with the guest, less the host's and that of an atom of the guest's element. Where the host relaxed to a lower state once the guest was taken out, that state is the reference (host_settled_by_eV). The barrier is the path's top over its start, and the top over the element is the sum of those two. Any settling of the glass along the path counts in its top and end. Where the guest's resting place includes the chief moves of a still lower state, which the same cell reached once a guest was taken out in another run, that one is the reference (host_settled_in_another_run_by_eV). An element's reference is its crystal, relaxed in each functional: face-centred cubic Pd (μB an atom: 0.4 in r²SCAN, 0.2 in PBEsol, 0.4 in RPBE, though the real metal is no magnet). A rate is (kT/h) exp(−barrier/kT), with that prefactor assumed, for a guest that is already at the start. It ignores the hop back, and so is no rate of diffusion. Neighbours lie within 0.45 Å of the sum of the two covalent radii. Charges and volumes are Bader's, and are null where the program warned of unstable basins at or beside the guest, and for Be, whose charges proved erratic. Moments are Hirshfeld's, and in a host that is otherwise no magnet a small one on the cell alone may be an artefact. atoms_near lists those within 3.6 Å of the guest, by their x, y and z from it in Å. band is at the one k-point, and gives each image's distance of the guest from its start in Å, and its energy in eV. Of the other bands, an unfinished one was usually stopped as too high, so its top is no saddle, and one to no well ends under 0.05 eV below its top. band's_warnings are the program's own codes. estimated_change_at_a_relaxed_volume_eV comes from the pressures and the bulk modulus, and isn't included in any value.", "lab_check": "This missed its check. It rests on three loose measurements of Cu's activation energy, with a mark of 25% on average. The last probably includes the energy of solution, and our mean top over the element is 58% under it. We found no value that we could use for amorphous Ta–N, Ta–Si–N, Ti–Si–N, W–N or a carbide. In 32 scored cases in metallic glasses the same barrier was on average 53% off, and too low in all. So these single hops' barriers and rates shouldn't be taken for those of long-range diffusion. No solution energy was checked.", "known_errors": "Sites differ, so in nitrides and carbides a case's mean solution energy has a standard error of about 0.24 eV (34% of its typical size), and its mean barrier one of 0.23 eV (18%). In other hosts those are 0.16 eV (26%) and 0.18 eV (16%). A missed path leaves a barrier too high, and a missed site leaves a solution energy too high and usually its barrier too low. A settling of the glass that no run exposed counts as binding, and leaves a solution energy too low. The later rounds of the search lowered the first round's top by over 0.1 eV in 161 of 791 voids. In 5% of hops the motion across the top is chiefly the host's, so the barrier of the guest's own step may differ. In 15 cases, a search twice as hard from another seed moved 90 solution energies by a mean of 0.24 eV (31% of their mean size): 22 down and 14 up by over 0.1 eV, and at worst by 2.0. It moved 88 barriers by a mean of 0.29 eV (22% of their mean size): 22 down and 24 up by over 0.1 eV, and at worst by 2.5. It moved those 15 cases' mean barriers by a mean of 0.16 eV (12% of their mean size). Going from the one k-point to the mesh moved 1309 barriers of voids and vacancies by a mean of 0.05 eV (5% of their mean size), and a 3×3×3 mesh then moved 16 voids' barriers by a mean of 0.02 eV (1% of their mean size). VASP's r²SCAN, on the same structures, differed from 23 barriers by a mean of 0.005 eV (0.5% of their mean size). The test of a top's order left 13 voids' barriers unchanged, 12 of them in metallic glasses. Three more, in trial cells of nitrides, gave no comparison, as the repeat found a lower start. No larger cell was tried.", "the_host": {"cells": "3 periodic cells with no surface, chosen from four or five for a low energy and no strong Bragg peak, though so small a cell can be partly ordered or demixed. Learned potentials quenched them from the melt (NEP89, under 1 GPa, at about 600 K/ps; PET-MAD-S 1.6 at about 3000 K/ps), with springs to keep hot anions from pairing. The learned PET-MAD-S 1.6 annealed each briefly and kept whichever of 460 or more local disturbances, swaps of unlike atoms among them, lowered it, and r²SCAN relaxed it to about zero stress. Such a glass can still settle further, and a deposited film can be more porous, less pure or crystalline.", "atoms_in_a_cell": {"N": 36, "Ta": 72}, "in_r²SCAN_without_spin": {"density_g_cm3": 14.87, "one_cell's_rough_bulk_modulus_GPa": 240, "states_at_the_Fermi_level_per_eV_and_atom": 0.42, "mean_Bader_charges_e": {"N": -1.76, "Ta": 0.88}}}, "over_the_voids": {"solution_energy_eV": {"count": 6, "mean": {"r²SCAN": -0.39, "PBEsol": -0.62, "RPBE": -0.4}, "r²SCAN's_range": [-1.12, 0.26], "r²SCAN's_standard_error": 0.23, "methods'_agreement_beyond_0.05_eV": {"on_each_member's_sign": {"agree": 5, "disagree": 0, "too_close_to_tell": 1}, "on_each_pair's_order": {"agree": 14, "disagree": 0, "too_close_to_tell": 1}}}, "barrier_eV": {"count": 6, "mean": {"r²SCAN": 1.67, "PBEsol": 1.78, "RPBE": 1.55}, "r²SCAN's_range": [1.14, 1.98], "r²SCAN's_standard_error": 0.13, "methods'_agreement_beyond_0.05_eV": {"on_each_member's_sign": {"agree": 6, "disagree": 0}, "on_each_pair's_order": {"agree": 13, "disagree": 0, "too_close_to_tell": 2}}}, "top_over_the_element_eV": {"count": 6, "mean": {"r²SCAN": 1.28, "PBEsol": 1.16, "RPBE": 1.15}, "r²SCAN's_range": [0.55, 1.86], "r²SCAN's_standard_error": 0.17, "methods'_agreement_beyond_0.05_eV": {"on_each_member's_sign": {"agree": 6, "disagree": 0}, "on_each_pair's_order": {"agree": 12, "disagree": 0, "too_close_to_tell": 3}}}}, "voids": [{"cell": 1, "solution_energy_eV": {"r²SCAN": -0.64, "PBEsol": -0.85, "RPBE": -0.7}, "barrier_eV": {"r²SCAN": 1.98, "PBEsol": 2.07, "RPBE": 1.8}, "top_over_the_element_eV": {"r²SCAN": 1.34, "PBEsol": 1.22, "RPBE": 1.1}, "end_over_start_eV": {"r²SCAN": 1.9, "PBEsol": 2.04, "RPBE": 1.78}, "log10_of_the_hop's_rate_per_s": {"100 °C": {"r²SCAN": -13.9, "PBEsol": -15.1, "RPBE": -11.4, "spread": 3.7}, "400 °C": {"r²SCAN": -1.7, "PBEsol": -2.4, "RPBE": -0.3, "spread": 2.1}}, "host_settled_in_another_run_by_eV": {"r²SCAN": 0.23}, "in_r²SCAN": {"start's_distance_from_the_void_Å": 0.3, "at_the_start": {"neighbours": {"Ta": {"count": 10, "shortest_Å": 2.72, "mean_Å": 2.88}}, "charge_e": -1.03, "volume_Å³": 18.1, "moment_μB": 0.0, "atoms_near": "N -2.11 -0.92 1.38; Ta 1.56 1.16 -1.90; Ta 1.05 2.27 1.10; Ta 1.93 -1.85 -0.60; Ta -0.37 -0.46 2.68; Ta -0.31 -1.34 -2.38; Ta -1.11 -2.54 0.13; Ta -1.89 1.43 1.46; N -0.70 0.85 -2.61; N 2.80 0.06 -0.61; Ta 2.45 -0.17 1.69; N -1.16 2.79 0.18; Ta -2.23 1.84 -1.41; N 1.07 2.96 -1.14; Ta -3.30 -0.66 -0.45"}, "host_atoms_displaced_over_1_Å_at_the_start": {"N": 4}, "rise_in_the_cell's_pressure_on_insertion_GPa": 1.39, "estimated_change_at_a_relaxed_volume_eV": {"solution_energy": -0.01, "barrier": -0.1}, "at_the_top": {"neighbours": {"Ta": {"count": 9, "shortest_Å": 2.47, "mean_Å": 2.9}}, "charge_e": -1.21, "volume_Å³": 20.8, "moment_μB": 0.0, "atoms_near": "Ta 2.40 -0.56 -0.15; Ta 1.04 2.14 -0.97; Ta -1.58 -1.64 1.19; Ta -2.37 1.08 -0.50; N -2.58 -1.14 -0.65; Ta -1.04 1.90 2.07; Ta 1.07 -0.82 2.72; N -0.89 -0.17 2.93; Ta 0.76 -2.98 0.42; N 2.94 1.47 0.07; Ta 2.06 1.66 1.98; N 2.29 -0.21 -2.41; Ta 1.25 -1.99 -2.40; N -0.01 -2.63 2.36; N -1.83 2.52 -1.78"}, "moving_most_across_the_top": "the guest", "at_the_end": {"neighbours": {"Ta": {"count": 8, "shortest_Å": 2.54, "mean_Å": 2.77}}, "charge_e": -1.32, "volume_Å³": 20.7, "moment_μB": 0.0}, "jump_Å": 2.47, "neighbours_left_behind": 6, "other_atoms_that_moved_over_1_Å": ["Ta 1.1"], "band": [[0.0, 0.0], [0.2, 0.19], [0.6, 0.53], [0.8, 0.92], [1.4, 1.42], [1.9, 1.91], [2.5, 1.78]], "other_bands'_tops_eV": ["1.91", "1.91", "1.95", "1.50 (to no well)"], "moved_with_spin": false, "rise_in_the_cell's_pressure_from_start_to_top_GPa": 1.57}}, {"cell": 1, "solution_energy_eV": {"r²SCAN": -0.33, "PBEsol": -0.51, "RPBE": -0.32}, "barrier_eV": {"r²SCAN": 1.68, "PBEsol": 1.87, "RPBE": 1.65}, "top_over_the_element_eV": {"r²SCAN": 1.35, "PBEsol": 1.36, "RPBE": 1.34}, "end_over_start_eV": {"r²SCAN": 0.86, "PBEsol": 0.96, "RPBE": 0.9}, "log10_of_the_hop's_rate_per_s": {"100 °C": {"r²SCAN": -9.8, "PBEsol": -12.4, "RPBE": -9.4, "spread": 3.0}, "400 °C": {"r²SCAN": 0.5, "PBEsol": -0.9, "RPBE": 0.8, "spread": 1.7}}, "in_r²SCAN": {"start's_distance_from_the_void_Å": 0.4, "at_the_start": {"neighbours": {"Ta": {"count": 9, "shortest_Å": 2.55, "mean_Å": 2.89}}, "charge_e": -1.08, "volume_Å³": 19.2, "moment_μB": 0.0, "atoms_near": "Ta 1.87 1.02 -1.41; Ta -1.63 2.08 -0.01; Ta 0.87 -2.12 1.40; Ta -0.23 -0.72 -2.61; N -1.20 -1.08 2.20; Ta 0.26 0.30 2.78; N -1.76 -1.78 -1.46; Ta -2.35 -1.61 0.51; Ta 1.03 2.61 1.02; N 2.69 1.17 0.56; Ta 2.31 -2.07 -1.04; N 2.03 -0.74 2.53; Ta -2.89 0.00 -1.84; Ta -0.49 -3.37 -1.05"}, "host_atoms_displaced_over_1_Å_at_the_start": {"N": 1}, "rise_in_the_cell's_pressure_on_insertion_GPa": 1.47, "estimated_change_at_a_relaxed_volume_eV": {"solution_energy": -0.04, "barrier": -0.18}, "at_the_top": {"neighbours": {"Ta": {"count": 8, "shortest_Å": 2.46, "mean_Å": 2.8}}, "charge_e": -1.41, "volume_Å³": 21.6, "moment_μB": 0.0, "atoms_near": "Ta 1.36 1.57 -1.33; Ta -0.66 -0.29 2.40; Ta 0.10 -2.58 -0.35; Ta -2.74 -0.19 0.05; Ta -0.51 -0.80 -2.63; Ta 1.16 1.74 2.02; N -2.19 1.10 1.67; N 0.03 1.28 -2.84; N 1.49 -2.50 1.15; Ta -1.01 2.98 0.40; Ta 2.57 -0.62 1.75; N 1.66 2.88 0.42; N 0.67 -2.56 -2.30"}, "moving_most_across_the_top": "Ta, 2.7 Å from the guest", "at_the_end": {"neighbours": {"Ta": {"count": 9, "shortest_Å": 2.52, "mean_Å": 2.86}}, "charge_e": -1.3, "volume_Å³": 20.2, "moment_μB": 0.0}, "jump_Å": 3.48, "neighbours_left_behind": 6, "other_atoms_that_moved_over_1_Å": ["Ta 1.5"], "band": [[0.0, 0.0], [0.1, 0.02], [0.4, 0.1], [0.9, 0.42], [1.4, 0.82], [1.9, 1.26], [2.3, 1.39], [2.7, 1.58], [3.0, 1.46], [3.2, 1.02], [3.5, 0.84]], "other_bands'_tops_eV": ["1.77", "1.77 (unfinished)", "2.26 (unfinished)", "2.38 (unfinished)"], "moved_with_spin": false, "rise_in_the_cell's_pressure_from_start_to_top_GPa": 1.86}}, {"cell": 2, "solution_energy_eV": {"r²SCAN": 0.26, "PBEsol": 0.17, "RPBE": 0.27}, "barrier_eV": {"r²SCAN": 1.6, "PBEsol": 1.66, "RPBE": 1.4}, "top_over_the_element_eV": {"r²SCAN": 1.86, "PBEsol": 1.83, "RPBE": 1.67}, "end_over_start_eV": {"r²SCAN": 1.41, "PBEsol": 1.52, "RPBE": 1.22}, "log10_of_the_hop's_rate_per_s": {"100 °C": {"r²SCAN": -8.7, "PBEsol": -9.5, "RPBE": -6.0, "spread": 3.5}, "400 °C": {"r²SCAN": 1.2, "PBEsol": 0.7, "RPBE": 2.7, "spread": 2.0}}, "in_r²SCAN": {"start's_distance_from_the_void_Å": 0.1, "at_the_start": {"neighbours": {"Ta": {"count": 9, "shortest_Å": 2.53, "mean_Å": 2.75}}, "charge_e": -1.52, "volume_Å³": 18.9, "moment_μB": 0.0, "atoms_near": "Ta -2.09 -0.44 1.36; Ta 2.27 1.12 -0.19; Ta -1.49 -1.19 -1.69; Ta 1.91 -1.72 -0.10; Ta 0.72 -0.46 2.50; Ta -1.69 1.94 -0.70; Ta 0.02 2.27 1.63; N -1.14 0.82 -2.51; Ta 1.07 0.18 -2.85; N -2.08 -2.28 0.27; N 2.06 1.24 1.96; N 1.23 3.15 0.25; N 1.77 1.96 -2.13; Ta -0.32 -3.19 1.18"}, "host_atoms_displaced_over_1_Å_at_the_start": {}, "rise_in_the_cell's_pressure_on_insertion_GPa": 2.26, "estimated_change_at_a_relaxed_volume_eV": {"solution_energy": -0.1, "barrier": -0.14}, "at_the_top": {"neighbours": {"Ta": {"count": 9, "shortest_Å": 2.43, "mean_Å": 2.85}}, "charge_e": -1.48, "volume_Å³": 20.6, "moment_μB": 0.0, "atoms_near": "Ta 1.77 -0.20 1.64; Ta -2.34 0.46 -0.80; Ta 0.30 1.72 -2.06; Ta -0.29 -1.32 -2.38; Ta -0.91 -1.82 1.92; Ta 2.44 -0.19 -1.46; Ta 1.31 2.45 0.72; N -2.77 -0.80 1.12; Ta 1.74 -2.77 0.46; N -2.27 -1.51 -1.89; N 3.13 -1.05 0.39; N 1.22 0.11 -3.14; Ta -2.53 1.11 2.03; N -1.95 2.43 -1.55"}, "moving_most_across_the_top": "N, 3.8 Å from the guest", "at_the_end": {"neighbours": {"Ta": {"count": 9, "shortest_Å": 2.48, "mean_Å": 2.79}}, "charge_e": -1.46, "volume_Å³": 19.7, "moment_μB": 0.0}, "jump_Å": 2.87, "neighbours_left_behind": 5, "other_atoms_that_moved_over_1_Å": ["N 2.2", "N 1.2"], "band": [[0.0, 0.0], [0.1, 0.13], [0.1, 0.53], [0.2, 0.5], [0.4, 0.03], [1.1, 0.34], [1.6, 0.57], [1.8, 0.96], [1.9, 1.54], [2.4, 1.42], [2.9, 1.27]], "other_bands'_tops_eV": ["2.13", "2.49 (unfinished)", "2.77 (unfinished)"], "moved_with_spin": false, "rise_in_the_cell's_pressure_from_start_to_top_GPa": 1.23}}, {"cell": 2, "took_the_site_of_a_host_atom": "N", "doubts": ["Some of these results are doubtful; see the notes after them."], "solution_energy_eV": {"r²SCAN": 0.24, "PBEsol": 0.01, "RPBE": 0.12}, "barrier_eV": {"r²SCAN": 1.14, "PBEsol": 1.28, "RPBE": 1.19}, "top_over_the_element_eV": {"r²SCAN": 1.38, "PBEsol": 1.29, "RPBE": 1.31}, "end_over_start_eV": {"r²SCAN": 0.27, "PBEsol": 0.41, "RPBE": 0.43}, "log10_of_the_hop's_rate_per_s": {"100 °C": {"r²SCAN": -2.5, "PBEsol": -4.4, "RPBE": -3.1, "spread": 1.9}, "400 °C": {"r²SCAN": 4.6, "PBEsol": 3.5, "RPBE": 4.3, "spread": 1.1}}, "in_r²SCAN": {"start's_distance_from_the_void_Å": 1.9, "at_the_start": {"neighbours": {"N": {"count": 1, "shortest_Å": 2.48, "mean_Å": 2.48}, "Ta": {"count": 8, "shortest_Å": 2.7, "mean_Å": 2.88}}, "charge_e": -0.78, "volume_Å³": 18.7, "moment_μB": 0.0, "atoms_near": "N -1.07 -0.63 2.15; Ta 1.01 -0.78 2.38; Ta -0.33 -0.10 -2.69; Ta -1.17 2.44 0.31; N -2.37 1.15 -0.73; Ta 1.76 1.67 -1.31; Ta -1.18 -2.41 0.90; Ta 2.74 -0.68 -0.27; N 2.58 1.25 0.54; Ta -2.76 0.21 1.19; N -2.65 -1.44 -0.15; N -0.04 1.88 -2.39; N -0.32 -3.06 -1.02; N 0.82 3.33 -0.02; Ta 1.52 2.54 1.78; N 2.17 -2.07 -1.74; Ta -0.88 1.33 3.19"}, "host_atoms_displaced_over_1_Å_at_the_start": {"N": 2}, "rise_in_the_cell's_pressure_on_insertion_GPa": 2.93, "estimated_change_at_a_relaxed_volume_eV": {"solution_energy": -0.17, "barrier": 0.0}, "at_the_top": {"neighbours": {"N": {"count": 1, "shortest_Å": 2.5, "mean_Å": 2.5}, "Ta": {"count": 9, "shortest_Å": 2.54, "mean_Å": 2.96}}, "charge_e": -0.86, "volume_Å³": 19.3, "moment_μB": 0.0, "atoms_near": "N 0.22 2.10 -1.34; Ta 0.14 0.34 -2.51; Ta -0.63 -2.07 1.39; N -0.67 -0.19 2.52; Ta -0.32 2.68 0.64; N 0.07 -2.75 -0.56; Ta -2.24 0.81 1.53; Ta 1.50 0.01 2.41; Ta 2.26 1.95 -1.05; Ta -1.92 -2.27 -1.14; Ta 3.19 -0.33 0.02; N -2.22 2.36 0.02; N 2.84 1.44 1.03; N 2.53 -1.72 -1.39; N -0.93 -1.59 -2.88; Ta -3.19 0.12 -1.53"}, "moving_most_across_the_top": "N, 3.2 Å from the guest", "at_the_end": {"neighbours": {"N": {"count": 1, "shortest_Å": 2.54, "mean_Å": 2.54}, "Ta": {"count": 8, "shortest_Å": 2.53, "mean_Å": 2.78}}, "charge_e": -1.24, "volume_Å³": 20.6, "moment_μB": 0.0}, "jump_Å": 2.41, "neighbours_left_behind": 5, "other_atoms_that_moved_over_1_Å": ["N 2.1", "N 1.6", "N 1.0", "Ta 1.0"], "band": [[0.0, 0.0], [0.1, 0.32], [0.3, 0.26], [0.5, 0.36], [0.5, 0.41], [0.7, 0.6], [0.7, 1.17], [0.7, 0.38], [1.1, 0.58], [1.9, 0.8], [2.4, 0.44]], "band's_warnings": ["neb_end_point"], "other_bands'_tops_eV": ["2.60 (unfinished)", "2.77 (unfinished)", "3.34 (unfinished)", "4.87 (unfinished)"], "moved_with_spin": false, "rise_in_the_cell's_pressure_from_start_to_top_GPa": 0.02}, "notes_on_the_results": {"doubts": ["The motion across the top is chiefly that of other atoms, so the barrier of the hopping atom's own step may differ."]}}, {"cell": 3, "doubts": ["Some of these results are doubtful; see the notes after them."], "solution_energy_eV": {"r²SCAN": -1.12, "PBEsol": -1.38, "RPBE": -1.01}, "barrier_eV": {"r²SCAN": 1.67, "PBEsol": 1.78, "RPBE": 1.48}, "top_over_the_element_eV": {"r²SCAN": 0.55, "PBEsol": 0.4, "RPBE": 0.47}, "end_over_start_eV": {"r²SCAN": 1.41, "PBEsol": 1.46, "RPBE": 1.29}, "log10_of_the_hop's_rate_per_s": {"100 °C": {"r²SCAN": -9.7, "PBEsol": -11.1, "RPBE": -7.0, "spread": 4.1}, "400 °C": {"r²SCAN": 0.6, "PBEsol": -0.1, "RPBE": 2.1, "spread": 2.2}}, "host_settled_by_eV": {"r²SCAN": 0.79}, "in_r²SCAN": {"start's_distance_from_the_void_Å": 0.2, "at_the_start": {"neighbours": {"N": {"count": 2, "shortest_Å": 2.4, "mean_Å": 2.44}, "Ta": {"count": 10, "shortest_Å": 2.64, "mean_Å": 2.93}}, "charge_e": -0.93, "volume_Å³": 18.4, "moment_μB": 0.0, "atoms_near": "N 1.83 -0.99 1.21; N 1.72 1.49 -0.96; Ta -0.57 -2.36 -1.04; Ta -1.22 2.17 1.10; Ta -2.16 -1.23 1.21; Ta -1.65 0.03 -2.25; Ta 2.84 0.48 0.33; Ta 1.45 -0.11 -2.54; Ta 0.64 0.12 2.89; Ta 0.18 2.38 -1.90; Ta 0.45 -2.43 1.84; N 0.63 2.39 2.04; N -2.86 0.79 1.47; N 1.30 -2.35 -2.10; Ta 2.48 -2.34 -0.38"}, "host_atoms_displaced_over_1_Å_at_the_start": {"N": 1}, "rise_in_the_cell's_pressure_on_insertion_GPa": 0.84, "estimated_change_at_a_relaxed_volume_eV": {"solution_energy": -0.04, "barrier": -0.1}, "at_the_top": {"neighbours": {"N": {"count": 1, "shortest_Å": 2.09, "mean_Å": 2.09}, "Ta": {"count": 7, "shortest_Å": 2.42, "mean_Å": 2.79}}, "charge_e": -1.06, "volume_Å³": 20.1, "moment_μB": 0.0, "atoms_near": "N -0.77 0.48 1.88; Ta 0.48 -0.26 -2.36; Ta -0.52 -1.68 1.84; Ta 0.95 1.92 1.61; Ta -0.97 2.29 -1.09; Ta 1.37 -2.36 -0.55; Ta -2.04 -1.93 -1.07; N -0.36 -3.32 0.10; N -0.53 3.26 0.68; Ta 2.20 2.09 -1.49; Ta -3.50 0.71 -0.18; Ta -2.16 2.09 1.93; N -2.40 -2.23 1.44"}, "moving_most_across_the_top": "the guest", "at_the_end": {"neighbours": {"N": {"count": 1, "shortest_Å": 2.05, "mean_Å": 2.05}, "Ta": {"count": 9, "shortest_Å": 2.51, "mean_Å": 2.85}}, "charge_e": -1.06, "volume_Å³": 19.0, "moment_μB": 0.0}, "jump_Å": 2.95, "neighbours_left_behind": 8, "other_atoms_that_moved_over_1_Å": ["Ta 1.8"], "band": [[0.0, 0.0], [0.0, 0.09], [0.0, 0.06], [0.1, -0.04], [0.1, 0.48], [0.1, 0.82], [0.5, 1.09], [1.3, 1.38], [2.1, 1.64], [2.7, 1.45], [3.0, 1.3]], "band's_warnings": ["neb_end_point"], "other_bands'_tops_eV": ["5.01", "6.09", "5.65 (unfinished)", "5.71 (unfinished)"], "moved_with_spin": false, "rise_in_the_cell's_pressure_from_start_to_top_GPa": 1.11}, "notes_on_the_results": {"doubts": ["The host settled by 0.8 eV around this guest, so its cell is no longer quite the one that other guests met."]}}, {"cell": 3, "took_the_site_of_a_host_atom": "N", "solution_energy_eV": {"PBEsol": -1.14, "RPBE": -0.76}, "barrier_eV": {"r²SCAN": 1.96, "PBEsol": 2.02, "RPBE": 1.8}, "top_over_the_element_eV": {"r²SCAN": 1.22, "PBEsol": 0.88, "RPBE": 1.04}, "end_over_start_eV": {"r²SCAN": 1.9, "PBEsol": 1.91, "RPBE": 1.74}, "log10_of_the_hop's_rate_per_s": {"100 °C": {"r²SCAN": -13.6, "PBEsol": -14.3, "RPBE": -11.4, "spread": 2.9}, "400 °C": {"r²SCAN": -1.5, "PBEsol": -1.9, "RPBE": -0.3, "spread": 1.6}}, "in_r²SCAN": {"start's_distance_from_the_void_Å": 2.5, "at_the_start": {"neighbours": {"Ta": {"count": 8, "shortest_Å": 2.55, "mean_Å": 2.74}}, "charge_e": -1.3, "volume_Å³": 19.7, "moment_μB": 0.0, "atoms_near": "Ta -1.91 -1.24 -1.15; Ta -1.94 1.58 0.51; Ta 2.55 -0.12 0.20; Ta -0.01 -1.60 2.17; Ta 1.42 2.30 -0.45; Ta 0.77 -2.61 -0.85; N -2.35 0.90 -1.47; Ta 0.99 1.30 2.42; N 1.83 -0.58 2.22; Ta 1.50 0.34 -2.67; N 2.48 -1.25 -1.58; N -1.21 -3.12 -0.39; N -1.04 3.21 -0.38; N -0.97 2.29 2.39; N 0.96 2.44 -2.44"}, "host_atoms_displaced_over_1_Å_at_the_start": {"N": 1, "Ta": 2}, "rise_in_the_cell's_pressure_on_insertion_GPa": 2.02, "estimated_change_at_a_relaxed_volume_eV": {"solution_energy": -0.09, "barrier": -0.1}, "at_the_top": {"neighbours": {"N": {"count": 1, "shortest_Å": 2.51, "mean_Å": 2.51}, "Ta": {"count": 9, "shortest_Å": 2.45, "mean_Å": 2.91}}, "charge_e": -1.06, "volume_Å³": 19.4, "moment_μB": 0.0, "atoms_near": "Ta 1.54 -0.42 1.86; Ta -0.92 -0.21 -2.31; N -0.17 -2.05 -1.44; Ta -0.78 1.42 2.15; Ta -2.68 0.26 -0.22; Ta -0.75 2.55 -0.56; N 1.91 -2.08 0.49; Ta 1.79 -1.60 -1.89; Ta -1.90 -1.71 1.86; N 3.01 0.57 1.00; N -2.37 2.09 0.91; Ta 2.01 2.41 1.31; N -1.30 1.88 -2.52; Ta 0.25 -3.46 0.09; N -0.07 -2.92 2.03; N 0.08 3.32 1.32"}, "moving_most_across_the_top": "the guest", "at_the_end": {"neighbours": {"N": {"count": 1, "shortest_Å": 2.31, "mean_Å": 2.31}, "Ta": {"count": 9, "shortest_Å": 2.45, "mean_Å": 2.84}}, "charge_e": -1.05, "volume_Å³": 18.7, "moment_μB": 0.0}, "jump_Å": 2.29, "neighbours_left_behind": 4, "other_atoms_that_moved_over_1_Å": [], "band": [[0.0, 0.0], [0.3, 0.15], [0.5, 0.57], [0.9, 1.11], [1.3, 1.61], [1.8, 1.88], [2.3, 1.8]], "other_bands'_tops_eV": ["2.23", "2.65", "3.41 (unfinished)", "4.82 (unfinished)"], "proposed_paths_that_gave_no_band": 1, "moved_with_spin": false, "rise_in_the_cell's_pressure_from_start_to_top_GPa": 0.96}}], "run_times": ["a search for paths on the learned potential PET-MAD-S 1.6 (109 atoms): 4,961 s on 16 vCPUs (AMD EPYC).", "r²SCAN relaxations and elastic bands in our DFT code, for a guest in a void, 16 runs (109 atoms): 41 to 142 s each on one H200.", "searches for saddles and their ends with a learned potential, and not DFT, 8 runs (109 atoms): 38 to 237 s each on one shared H100.", "a search for paths on the learned potential PET-MAD-S 1.6, 2 runs (109 atoms): 838 to 1,490 s each on 4 vCPUs (AMD EPYC, Intel Xeon).", "searches for lower electronic states, and single points in r²SCAN, PBEsol and RPBE, in our DFT code, 10 runs (108 to 109 atoms): 50 to 146 s each on one H200.", "r²SCAN relaxation of an element's crystal in our DFT code (1 atoms): 9 s on 8 vCPUs (AMD EPYC).", "PBEsol relaxation of an element's crystal in our DFT code (1 atoms): 9 s on 8 vCPUs (AMD EPYC).", "RPBE relaxation of an element's crystal in our DFT code (1 atoms): 8 s on 8 vCPUs (AMD EPYC).", "searches for lower electronic states, and single points in r²SCAN, PBEsol and RPBE, in our DFT code (108 atoms): 56 s on one H100."]}